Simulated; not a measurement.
{"formula": "Cs2Na2IrO4", "space_group": "C2/m", "property": "Bader charges", "method": {"name": "r²SCAN, with Bader's analysis of the density", "program": "our DFT code", "known_error": "In our tests on over 100 crystals, our DFT code's and VASP's mean charges of an element differed by 0.01 e in the median, and by about 0.3 e at most, in perchlorates, where our DFT code's match a calculation with all the electrons."}, "notes": ["A Bader charge is not an oxidation state: in a salt it's usually smaller, and in an alloy it also counts how the atoms share the space.", "Our own script averages the atoms' charges, and gives any maximum of the density on a bond between two like atoms of a non-metal or metalloid to those atoms.", "The values leave out spin–orbit coupling.", "The remaining notes are on the crystal's structure and ground state.", "With spin–orbit coupling a gap in r²SCAN is usually too narrow, so it needn't be nearer the real one than the gap without.", "The magnetic orders were compared without spin–orbit coupling, which is strong on Ir, and can change which is lowest.", "r²SCAN can choose the wrong magnetic order, or give one to a crystal that really has none."], "caution": "The crystal's structure or ground state is in some doubt; see the notes after the results.", "structure": {"cell": {"a": 11.974, "b": 5.915, "c": 9.6, "beta": 104.26}, "sites": [["Cs", "4i", 0.1636, 0, 0.3628], ["Cs", "4i", 0.1734, 0, 0.7432], ["Na", "4i", 0.2839, 0, 0.0749], ["Na", "4i", 0.4757, 0, 0.8439], ["Ir", "2a", 0, 0, 0], ["Ir", "2d", 0, 0.5, 0.5], ["O", "4i", 0.3759, 0, 0.5932], ["O", "4i", 0.3947, 0, 0.3128], ["O", "8j", 0.1166, 0.2289, 0.0293]], "relaxed_in": "r²SCAN", "starting_structure": "a calculated one from the Materials Project"}, "values": {"mean_charges_e": {"Cs": 0.81, "Na": 0.87, "Ir": 1.37, "O": -1.18}, "mean_basin_volumes_Å3": {"Cs": 32.2, "Na": 8.3, "Ir": 20.2, "O": 15.9}}, "ground_state": {"method": "r²SCAN", "program": "our DFT code", "energy_above_hull_meV_per_atom": 4, "magnetic_order": "antiferromagnetic"}, "notes_on_the_results": {"notes": ["The remaining notes are on the crystal's structure and ground state.", "The ground state's band edges weren't searched for again with spin–orbit coupling, so its gap with that may be too wide.", "Without a U, the gap in r²SCAN of a compound with moments on an open d shell can be several times too narrow."]}, "run_times": {"this_property": ["Our DFT code, r²SCAN single point with Bader charges (36 atoms, 72 k-points, spin-polarised): 80 s on 16 vCPUs (AMD EPYC)."]}}